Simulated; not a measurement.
{"film": "organosilicate glass (SiCOH) with one methyl group to three Si", "gas": "H₂S", "bond": "Si–O", "reaction": "Si–O + H₂S → Si–SH + H–O", "method": "Plane-wave PAW DFT in VASP 6.6.1, at Γ, in fixed periodic cells with one molecule and no spin. The learned potential PET-MAD, with D3(BJ), proposed paths from each bond's roomiest sides, chose the bonds that DFT repeats, and chose the optimiser's steps. r²SCAN+rVV10 converged every minimum and saddle on its own forces at 400 eV, and relaxed down both sides of each saddle. Vibrations, and the energies that an outcome or a doubt quotes, are also at those settings. The other energies are single points at those structures, at 600 eV and with harder PAW datasets for most non-metals, in r²SCAN+rVV10, r²SCAN, rev-vdW-DF2 and PBE0-D3(BJ), of which the last three may prefer other structures. The top and the products were also tried as a triplet and with opposed spins, in r²SCAN+rVV10.", "cells": "The film is modelled by 5 periodic cells, with no surface, which were chosen from 12 for a low energy and a wide gap. Each was built from chosen groups, with no dangling bond, by Wooten, Winer and Weaire's bond switching on our own rough springs, at a chosen 1.72 g/cm³, so its chemistry is assumed, and a deposited film has more defects. The learned potential PET-MAD-S 1.6 then relaxed each, with or without a brief anneal, and kept whichever of 60 or more local disturbances lowered it, and r²SCAN+rVV10 relaxed it to zero stress. This record uses 3 of them, with their atoms relaxed again in VASP.", "atoms_in_a_cell": {"Si": 30, "C": 10, "O": 55, "H": 30}, "check_against_measurements": "These reactions missed our check against the literature, which is thin, and covers only H₂O and H₂ at Si–O, Ge–O, Si–Si and Si–N. With zero-point energies, r²SCAN+rVV10's lowest energies of reaction were 0.5 to 1.6 eV under four measured enthalpies, in silica, a sodium silicate and amorphous silicon, with one sign right. That mean error of 1.1 eV, or 530% of their size, misses both our first mark of 35% and the looser 0.3 eV that replaced it. Looking afterwards, we found each measured value between our lowest and typical ones, so these quickly made cells' most strained bonds are probably weaker than those that such measurements see. Only two of three measured orders were right, as H₂ came out harder to free from silicon than from its nitride. Two barriers met their mark of 25% on average, which says little: H₂'s release from silicon was 36% too high, and SiO₂'s typical barrier for H₂O matched a value that a model only extrapolates from the growth of cracks.", "known_errors": "In 14 such reactions of small molecules, all four functionals put the top too low against CCSD(T), by 0.16 to 0.23 eV on average (12 to 18%). So their agreement doesn't bound the error, and a rate may be 10³ to 10⁴ times too high at 25 °C, though tunnelling would raise the true one. Their energies of reaction were 0.03 to 0.05 eV off (4 to 8%). At 26 bonds in films, none of them a sulphide or selenide, our second DFT code agreed in r²SCAN+rVV10 to about 0.01 eV (1 to 2%). So did a 2×2×2 mesh, but for In₂O₃ and silicon's Si–Si, where it was 0.05 to 0.08 eV higher (3 to 13%). The search can miss the molecule's lowest pose near a bond, which leaves a barrier too low. The rest is by the learned potential. In a cell twice as wide, tops moved by 0.05 eV on average (3%) and products by 0.08 eV (13%), mostly down. The choice of random bonds leaves a typical value unsure by about 0.2 eV (11% of a top, and 27% of an energy of reaction), and a lowest value depends on these cells' few most strained bonds. In eight cases of silicon's compounds with no metal, a search with twice the effort moved no lowest or median top or energy of reaction by over 0.07 eV (7% of their mean size).", "definitions": "The molecule H–Y splits across one of the film's bonds M–X, to give M–Y and X–H. Here M is Si, X is O, and Y is the molecule's S. Energies over the free gas include the strain of making room in a cell of fixed volume, which a surface would spare, and which can outweigh the bonds' own energies in a dense film or for a large molecule. The molecule reacts alone, inside the film. A second molecule, a surface, a charge or a radical can lower the barrier greatly. Other reactions, as where H goes to an atom that isn't bonded to M, weren't searched, and may be easier or end lower. These products too may lie lower once they have moved further apart. The top is the path's highest saddle, and the barrier counts from the lowest minimum found before it, which is usually the intact molecule near the bond or bound to M. Its way through the film to that minimum isn't included, and may be the slower step. The potential also proposed other forms of the molecule and of the products near the path's two ends, and the ways between those and the path weren't followed. The energy of reaction is that of the products' lowest form found. Where the film relaxed lower once the gas was taken away, energies count from that. Rates are for one bond, by harmonic transition-state theory, with no tunnelling or back reaction. Only the molecule, M, X and X's own H vibrate, none more softly than 60 cm⁻¹. A prefactor goes with the barrier as given, and so holds the zero-point term. The rate at 1 bar is the rate once there times the chance that a molecule is there, in equilibrium with an ideal gas, and free energies have each gas at 1 bar. The film needn't last at these temperatures.", "search": "The cells have 330 such bonds. The potential searched 24 at random, and 24 more whose tops or products were their cell's lowest in a quicker look at the rest. At the random ones it found a saddle at 23 and products that didn't last at 1. Those counts aren't DFT's.", "summary_eV": {"the lowest top over the free gas": {"r²SCAN+rVV10": 1.15, "r²SCAN": 1.43, "rev-vdW-DF2": 1.11, "PBE0-D3(BJ)": 1.12}, "the barrier at the bond with the lowest top": {"r²SCAN+rVV10": 1.58, "r²SCAN": 1.65, "rev-vdW-DF2": 1.58, "PBE0-D3(BJ)": 1.6}, "the lowest energy of reaction": {"r²SCAN+rVV10": -0.02, "r²SCAN": 0.19, "rev-vdW-DF2": -0.05, "PBE0-D3(BJ)": -0.14}, "a typical top over the free gas": {"r²SCAN+rVV10": 2.04, "r²SCAN": 2.36, "rev-vdW-DF2": 1.96, "PBE0-D3(BJ)": 2.04, "note": "It's over 3 bonds. M and X stay bonded at 1 of them."}, "a typical barrier": {"r²SCAN+rVV10": 2.33, "r²SCAN": 2.38, "rev-vdW-DF2": 2.19, "PBE0-D3(BJ)": 2.34, "note": "It's over 3 bonds. M and X stay bonded at 1 of them."}, "a typical energy of reaction": {"r²SCAN+rVV10": 1.32, "r²SCAN": 1.64, "rev-vdW-DF2": 1.3, "PBE0-D3(BJ)": 1.27, "note": "It's over 3 bonds. M and X stay bonded at 1 of them."}}, "methods_agree_on": {"the sign of the lowest energy of reaction": false, "the sign of a typical energy of reaction": true, "the order of the bonds' tops": true, "the order of their energies of reaction": true}, "bonds": [{"cell": 1, "atoms_M_and_X": [11, 57], "chosen_for": "being typical", "outcome": "The path has 2 saddles. With the rest of the film held, the reacting atoms have no unstable vibration at the top, so their softest stands in for it, and any rate is rougher. The products' lowest form is 0.21 eV under the path's own end.", "over_the_free_gas_and_the_bare_film_eV": {"before the top": {"r²SCAN+rVV10": -0.43, "r²SCAN": -0.16, "rev-vdW-DF2": -0.4, "PBE0-D3(BJ)": -0.46}, "top": {"r²SCAN+rVV10": 1.85, "r²SCAN": 2.16, "rev-vdW-DF2": 1.7, "PBE0-D3(BJ)": 1.82}, "products": {"r²SCAN+rVV10": 1.24, "r²SCAN": 1.56, "rev-vdW-DF2": 1.11, "PBE0-D3(BJ)": 1.21}}, "barrier_eV": {"r²SCAN+rVV10": 2.28, "r²SCAN": 2.32, "rev-vdW-DF2": 2.1, "PBE0-D3(BJ)": 2.28}, "r²SCAN+rVV10": {"zero-point_energies_to_add_eV": {"before the top": 0.06, "top": 0.12, "products": 0.15}, "each_step's_start,_saddle_and_end_over_the_path's_start,_at_the_search's_settings,_eV": [[0.0, 2.23, 2.23], [2.23, 2.3, 1.91]], "bare_film": {"M's_neighbours_Å": "O 1.62, O 1.62, O 1.62, O 1.62", "X's_neighbours_Å": "Si 1.62, Si 1.62", "angles_at_X_from_M_degrees": [136], "distances_Å": {"M–X": 1.62}, "Bader_charges": {"M": 3.27, "X": -1.63}, "gap_at_Γ_eV": {"r²SCAN+rVV10": 6.2, "PBE0-D3(BJ)": 8.0}}, "before the top": {"distances_Å": {"M–X": 1.62, "M–Y": 6.13, "Y–H": 1.34, "X–H": 6.49}, "Bader_charges": {"M": 3.27, "X": -1.63, "Y": 0.06, "H": -0.01}, "Y's_neighbours_Å": "H 1.34, H 1.34", "gap_at_Γ_eV": {"r²SCAN+rVV10": 4.99, "PBE0-D3(BJ)": 6.63}}, "top": {"distances_Å": {"M–X": 2.25, "M–Y": 2.22, "Y–H": 2.06, "X–H": 0.99}, "Bader_charges": {"M": 3.1, "X": -1.47, "Y": -0.64, "H": 0.62}, "gap_at_Γ_eV": {"r²SCAN+rVV10": 4.96, "PBE0-D3(BJ)": 6.59}}, "products": {"distances_Å": {"M–X": 3.11, "M–Y": 2.11, "Y–H": 3.41, "X–H": 0.98}, "Bader_charges": {"M": 3.12, "X": -1.47, "Y": -0.59, "H": 0.66}, "Y's_neighbours_Å": "H 1.35, Si 2.11", "gap_at_Γ_eV": {"r²SCAN+rVV10": 4.82, "PBE0-D3(BJ)": 6.44}}, "atoms_about_M_at_the_top_Å": "Si(M) 0.00 0.00 0.00; O -1.35 -0.84 -0.36; O 1.18 0.25 -1.14; O -0.61 1.55 0.08; S(Y) 0.96 -1.83 0.80; O(X) 0.06 0.37 2.22; H(H) 0.62 -0.45 2.29; H 2.23 -1.42 0.64; Si -0.89 2.64 -1.08; Si -1.08 0.43 3.41; O -1.95 -0.91 3.32; H 1.98 0.37 3.48; O -2.01 1.69 3.09; H 2.78 -1.17 3.07; C 2.82 -0.28 3.71; H 2.39 -4.14 0.16; O -0.36 0.53 4.85", "rates": {"25 °C": {"log10_prefactor_per_s": 10.2, "log10_rate_once_there_per_s": -28.3, "log10_rate_at_1_bar_per_s": -29.1, "its_range_over_the_methods": [-34.3, -26.5], "free_energy_of_reaction_eV": 1.87}, "400 °C": {"log10_prefactor_per_s": 10.6, "log10_rate_once_there_per_s": -6.5, "log10_rate_at_1_bar_per_s": -10.5, "its_range_over_the_methods": [-12.8, -9.3], "free_energy_of_reaction_eV": 2.49}, "900 °C": {"log10_prefactor_per_s": 10.7, "log10_rate_once_there_per_s": 0.9, "log10_rate_at_1_bar_per_s": -4.0, "its_range_over_the_methods": [-5.3, -3.3], "free_energy_of_reaction_eV": 3.28}}}}, {"cell": 1, "atoms_M_and_X": [16, 77], "chosen_for": "low products", "outcome": "The path has one saddle.", "over_the_free_gas_and_the_bare_film_eV": {"before the top": {"r²SCAN+rVV10": 0.03, "r²SCAN": 0.33, "rev-vdW-DF2": 0.09, "PBE0-D3(BJ)": 0.03}, "top": {"r²SCAN+rVV10": 1.63, "r²SCAN": 1.92, "rev-vdW-DF2": 1.51, "PBE0-D3(BJ)": 1.64}, "products": {"r²SCAN+rVV10": -0.02, "r²SCAN": 0.19, "rev-vdW-DF2": -0.05, "PBE0-D3(BJ)": -0.14}}, "barrier_eV": {"r²SCAN+rVV10": 1.6, "r²SCAN": 1.59, "rev-vdW-DF2": 1.42, "PBE0-D3(BJ)": 1.61}, "r²SCAN+rVV10": {"zero-point_energies_to_add_eV": {"before the top": 0.08, "top": 0.01, "products": 0.13}, "top's_imaginary_wavenumber_with_the_rest_of_the_film_held_per_cm": 74, "bare_film": {"M's_neighbours_Å": "O 1.63, O 1.63, O 1.65, C 1.83", "X's_neighbours_Å": "Si 1.63, Si 1.63", "angles_at_X_from_M_degrees": [151], "distances_Å": {"M–X": 1.63}, "Bader_charges": {"M": 3.15, "X": -1.65}, "gap_at_Γ_eV": {"r²SCAN+rVV10": 6.2, "PBE0-D3(BJ)": 8.0}}, "before the top": {"distances_Å": {"M–X": 1.64, "M–Y": 3.89, "Y–H": 1.34, "X–H": 2.08}, "Bader_charges": {"M": 3.14, "X": -1.65, "Y": 0.05, "H": 0.01}, "Y's_neighbours_Å": "H 1.34, H 1.34", "gap_at_Γ_eV": {"r²SCAN+rVV10": 4.64, "PBE0-D3(BJ)": 6.26}}, "top": {"distances_Å": {"M–X": 1.91, "M–Y": 2.58, "Y–H": 1.71, "X–H": 1.12}, "Bader_charges": {"M": 2.98, "X": -1.54, "Y": -0.51, "H": 0.54}, "gap_at_Γ_eV": {"r²SCAN+rVV10": 4.55, "PBE0-D3(BJ)": 6.07}}, "products": {"distances_Å": {"M–X": 4.0, "M–Y": 2.16, "Y–H": 2.34, "X–H": 0.97}, "Bader_charges": {"M": 3.02, "X": -1.47, "Y": -0.68, "H": 0.63}, "Y's_neighbours_Å": "H 1.35, Si 2.16", "gap_at_Γ_eV": {"r²SCAN+rVV10": 5.32, "PBE0-D3(BJ)": 6.93}}, "atoms_about_M_at_the_top_Å": "Si(M) 0.00 0.00 0.00; O 1.37 -0.24 0.84; O -1.27 -0.30 1.05; C -0.24 1.84 -0.19; O(X) -0.23 -1.72 -0.80; H(H) 0.27 -1.35 -1.73; H 0.73 2.29 -0.43; H -0.65 2.27 0.74; H -0.92 2.07 -1.01; S(Y) 0.90 0.09 -2.41; H 2.17 -0.05 -1.97; Si -0.13 -3.39 -0.57; O 0.71 -3.62 0.80; O 0.76 -3.96 -1.81; C -1.72 -4.29 -0.57; H -0.36 0.30 -5.00", "rates": {"25 °C": {"log10_prefactor_per_s": 13.4, "log10_rate_once_there_per_s": -13.7, "log10_rate_at_1_bar_per_s": -23.0, "its_range_over_the_methods": [-27.9, -21.0], "free_energy_of_reaction_eV": 0.57}, "400 °C": {"log10_prefactor_per_s": 12.7, "log10_rate_once_there_per_s": 0.7, "log10_rate_at_1_bar_per_s": -7.6, "its_range_over_the_methods": [-9.7, -6.6], "free_energy_of_reaction_eV": 1.15}, "900 °C": {"log10_prefactor_per_s": 12.5, "log10_rate_once_there_per_s": 5.6, "log10_rate_at_1_bar_per_s": -2.0, "its_range_over_the_methods": [-3.3, -1.5], "free_energy_of_reaction_eV": 1.88}}}}, {"cell": 2, "atoms_M_and_X": [2, 86], "chosen_for": "being typical", "outcome": "The path has one saddle. The products' lowest form is 0.06 eV under the path's own end.", "over_the_free_gas_and_the_bare_film_eV": {"before the top": {"r²SCAN+rVV10": -0.34, "r²SCAN": -0.08, "rev-vdW-DF2": -0.29, "PBE0-D3(BJ)": -0.35}, "top": {"r²SCAN+rVV10": 2.44, "r²SCAN": 2.78, "rev-vdW-DF2": 2.4, "PBE0-D3(BJ)": 2.44}, "products": {"r²SCAN+rVV10": 1.23, "r²SCAN": 1.6, "rev-vdW-DF2": 1.27, "PBE0-D3(BJ)": 1.18}}, "barrier_eV": {"r²SCAN+rVV10": 2.77, "r²SCAN": 2.86, "rev-vdW-DF2": 2.69, "PBE0-D3(BJ)": 2.8}, "r²SCAN+rVV10": {"zero-point_energies_to_add_eV": {"before the top": 0.06, "top": 0.05, "products": 0.15}, "top's_imaginary_wavenumber_with_the_rest_of_the_film_held_per_cm": 169, "bare_film": {"M's_neighbours_Å": "O 1.60, O 1.62, O 1.62, O 1.62", "X's_neighbours_Å": "Si 1.60, Si 1.63", "angles_at_X_from_M_degrees": [145], "distances_Å": {"M–X": 1.6}, "Bader_charges": {"M": 3.27, "X": -1.63}, "gap_at_Γ_eV": {"r²SCAN+rVV10": 6.16, "PBE0-D3(BJ)": 7.95}}, "before the top": {"distances_Å": {"M–X": 1.6, "M–Y": 6.57, "Y–H": 1.34, "X–H": 4.83}, "Bader_charges": {"M": 3.27, "X": -1.63, "Y": 0.08, "H": -0.03}, "Y's_neighbours_Å": "H 1.34, H 1.34", "gap_at_Γ_eV": {"r²SCAN+rVV10": 4.89, "PBE0-D3(BJ)": 6.53}}, "top": {"distances_Å": {"M–X": 1.89, "M–Y": 2.35, "Y–H": 1.74, "X–H": 1.1}, "Bader_charges": {"M": 3.17, "X": -1.51, "Y": -0.49, "H": 0.53}, "gap_at_Γ_eV": {"r²SCAN+rVV10": 4.61, "PBE0-D3(BJ)": 6.19}}, "products": {"distances_Å": {"M–X": 3.46, "M–Y": 2.1, "Y–H": 2.97, "X–H": 0.97}, "Bader_charges": {"M": 3.13, "X": -1.49, "Y": -0.65, "H": 0.66}, "Y's_neighbours_Å": "H 1.34, Si 2.10", "gap_at_Γ_eV": {"r²SCAN+rVV10": 4.98, "PBE0-D3(BJ)": 6.59}}, "atoms_about_M_at_the_top_Å": "Si(M) 0.00 0.00 0.00; O -0.43 -1.56 -0.16; O 1.37 0.21 0.90; O 0.66 0.37 -1.48; O(X) -1.46 1.05 -0.56; H(H) -1.99 0.72 0.35; S(Y) -1.41 0.13 1.88; H -1.04 1.35 2.26; Si -1.77 2.70 -0.61; O -1.63 3.21 0.93; O -0.65 3.38 -1.53; O 0.08 -1.27 3.90; O -2.45 -2.15 3.30; C -3.50 2.89 -1.20; H -4.19 2.28 -0.61; H -3.73 0.90 3.38", "rates": {"25 °C": {"log10_prefactor_per_s": 11.4, "log10_rate_once_there_per_s": -35.4, "log10_rate_at_1_bar_per_s": -37.7, "its_range_over_the_methods": [-43.4, -37.0], "free_energy_of_reaction_eV": 1.86}, "400 °C": {"log10_prefactor_per_s": 11.1, "log10_rate_once_there_per_s": -9.7, "log10_rate_at_1_bar_per_s": -14.3, "its_range_over_the_methods": [-16.9, -14.0], "free_energy_of_reaction_eV": 2.48}, "900 °C": {"log10_prefactor_per_s": 11.0, "log10_rate_once_there_per_s": -0.9, "log10_rate_at_1_bar_per_s": -6.2, "its_range_over_the_methods": [-7.6, -6.0], "free_energy_of_reaction_eV": 3.25}}}}, {"cell": 2, "atoms_M_and_X": [5, 76], "chosen_for": "being typical", "outcome": "The path has one saddle. With the rest of the film held, the reacting atoms have no unstable vibration at the top, so their softest stands in for it, and any rate is rougher. M and X stay bonded in the products.", "over_the_free_gas_and_the_bare_film_eV": {"before the top": {"r²SCAN+rVV10": -0.09, "r²SCAN": 0.2, "rev-vdW-DF2": 0.0, "PBE0-D3(BJ)": -0.08}, "top": {"r²SCAN+rVV10": 1.84, "r²SCAN": 2.14, "rev-vdW-DF2": 1.78, "PBE0-D3(BJ)": 1.86}, "products": {"r²SCAN+rVV10": 1.49, "r²SCAN": 1.77, "rev-vdW-DF2": 1.53, "PBE0-D3(BJ)": 1.42}}, "barrier_eV": {"r²SCAN+rVV10": 1.93, "r²SCAN": 1.95, "rev-vdW-DF2": 1.78, "PBE0-D3(BJ)": 1.94}, "r²SCAN+rVV10": {"zero-point_energies_to_add_eV": {"before the top": 0.07, "top": 0.06, "products": 0.16}, "bare_film": {"M's_neighbours_Å": "O 1.60, O 1.61, O 1.62, O 1.62", "X's_neighbours_Å": "Si 1.62, Si 1.62", "angles_at_X_from_M_degrees": [137], "distances_Å": {"M–X": 1.62}, "Bader_charges": {"M": 3.27, "X": -1.63}, "gap_at_Γ_eV": {"r²SCAN+rVV10": 6.16, "PBE0-D3(BJ)": 7.95}}, "before the top": {"distances_Å": {"M–X": 1.62, "M–Y": 3.69, "Y–H": 1.34, "X–H": 2.53}, "Bader_charges": {"M": 3.27, "X": -1.64, "Y": 0.08, "H": -0.02}, "Y's_neighbours_Å": "H 1.34, H 1.34", "gap_at_Γ_eV": {"r²SCAN+rVV10": 4.68, "PBE0-D3(BJ)": 6.29}}, "top": {"distances_Å": {"M–X": 1.88, "M–Y": 2.49, "Y–H": 1.78, "X–H": 1.08}, "Bader_charges": {"M": 3.13, "X": -1.53, "Y": -0.52, "H": 0.57}, "gap_at_Γ_eV": {"r²SCAN+rVV10": 4.87, "PBE0-D3(BJ)": 6.44}}, "products": {"distances_Å": {"M–X": 2.0, "M–Y": 2.17, "Y–H": 3.49, "X–H": 1.0}, "Bader_charges": {"M": 3.14, "X": -1.53, "Y": -0.64, "H": 0.67}, "Y's_neighbours_Å": "H 1.34, Si 2.17", "gap_at_Γ_eV": {"r²SCAN+rVV10": 4.66, "PBE0-D3(BJ)": 6.25}}, "atoms_about_M_at_the_top_Å": "Si(M) 0.00 0.00 0.00; O -1.26 -0.11 -1.01; O 0.89 -1.37 -0.25; O -0.45 -0.39 1.54; O(X) -0.15 1.80 0.51; H(H) 0.69 2.06 -0.11; S(Y) 1.48 1.31 -1.52; Si 2.48 -1.46 -0.02; H 2.70 1.01 -1.05; Si -1.34 2.93 0.16; O -2.80 2.27 -0.02; O -1.77 1.47 2.84; O -0.79 3.52 -1.22; H 1.96 2.38 2.42; O -1.28 3.99 1.36", "rates": {"25 °C": {"log10_prefactor_per_s": 12.4, "log10_rate_once_there_per_s": -20.3, "log10_rate_at_1_bar_per_s": -27.6, "its_range_over_the_methods": [-32.6, -26.5], "free_energy_of_reaction_eV": 2.13}, "400 °C": {"log10_prefactor_per_s": 12.0, "log10_rate_once_there_per_s": -2.4, "log10_rate_at_1_bar_per_s": -9.7, "its_range_over_the_methods": [-12.0, -9.2], "free_energy_of_reaction_eV": 2.77}, "900 °C": {"log10_prefactor_per_s": 11.9, "log10_rate_once_there_per_s": 3.6, "log10_rate_at_1_bar_per_s": -3.4, "its_range_over_the_methods": [-4.7, -3.2], "free_energy_of_reaction_eV": 3.59}}}}, {"cell": 3, "atoms_M_and_X": [14, 44], "chosen_for": "a low top", "outcome": "The path has one saddle. The barrier counts from another minimum of the molecule's, which lies 0.02 eV under the path's start. The products' lowest form is 0.05 eV under the path's own end.", "over_the_free_gas_and_the_bare_film_eV": {"before the top": {"r²SCAN+rVV10": -0.44, "r²SCAN": -0.21, "rev-vdW-DF2": -0.46, "PBE0-D3(BJ)": -0.48}, "top": {"r²SCAN+rVV10": 1.22, "r²SCAN": 1.51, "rev-vdW-DF2": 1.19, "PBE0-D3(BJ)": 1.19}, "products": {"r²SCAN+rVV10": 0.56, "r²SCAN": 0.84, "rev-vdW-DF2": 0.6, "PBE0-D3(BJ)": 0.46}}, "barrier_eV": {"r²SCAN+rVV10": 1.66, "r²SCAN": 1.73, "rev-vdW-DF2": 1.66, "PBE0-D3(BJ)": 1.67}, "r²SCAN+rVV10": {"zero-point_energies_to_add_eV": {"before the top": 0.04, "top": -0.01, "products": 0.15}, "top's_imaginary_wavenumber_with_the_rest_of_the_film_held_per_cm": 827, "bare_film": {"M's_neighbours_Å": "O 1.62, O 1.62, O 1.63, O 1.63", "X's_neighbours_Å": "Si 1.63, Si 1.64", "angles_at_X_from_M_degrees": [126], "distances_Å": {"M–X": 1.63}, "Bader_charges": {"M": 3.26, "X": -1.63}, "gap_at_Γ_eV": {"r²SCAN+rVV10": 6.27, "PBE0-D3(BJ)": 8.08}}, "before the top": {"distances_Å": {"M–X": 1.63, "M–Y": 4.53, "Y–H": 1.34, "X–H": 3.65}, "Bader_charges": {"M": 3.26, "X": -1.63, "Y": 0.05, "H": -0.02}, "Y's_neighbours_Å": "H 1.34, H 1.34", "gap_at_Γ_eV": {"r²SCAN+rVV10": 4.76, "PBE0-D3(BJ)": 6.43}}, "top": {"distances_Å": {"M–X": 1.86, "M–Y": 2.4, "Y–H": 1.61, "X–H": 1.23}, "Bader_charges": {"M": 3.16, "X": -1.53, "Y": -0.42, "H": 0.47}, "gap_at_Γ_eV": {"r²SCAN+rVV10": 5.51, "PBE0-D3(BJ)": 7.22}}, "products": {"distances_Å": {"M–X": 2.54, "M–Y": 2.12, "Y–H": 2.44, "X–H": 0.97}, "Bader_charges": {"M": 3.13, "X": -1.47, "Y": -0.64, "H": 0.65}, "Y's_neighbours_Å": "H 1.34, Si 2.12", "gap_at_Γ_eV": {"r²SCAN+rVV10": 5.13, "PBE0-D3(BJ)": 6.77}}, "atoms_about_M_at_the_top_Å": "Si(M) 0.00 0.00 0.00; O -0.95 -1.20 0.59; O -0.67 1.45 0.41; O 1.30 0.09 1.02; O(X) -0.84 0.19 -1.65; H(H) 0.11 -0.39 -2.17; S(Y) 1.48 -1.00 -1.60; H 2.15 0.15 -1.74; Si 1.47 -0.34 2.57; Si -1.75 1.40 -2.33; O -0.47 -3.14 -1.01; O -0.87 2.74 -2.43; O -3.11 1.66 -1.51; O -2.10 0.85 -3.81; H 0.84 -0.47 -4.72", "rates": {"25 °C": {"log10_prefactor_per_s": 11.9, "log10_rate_once_there_per_s": -16.1, "log10_rate_at_1_bar_per_s": -16.3, "its_range_over_the_methods": [-20.8, -16.2], "free_energy_of_reaction_eV": 1.18}, "400 °C": {"log10_prefactor_per_s": 11.3, "log10_rate_once_there_per_s": -1.2, "log10_rate_at_1_bar_per_s": -4.3, "its_range_over_the_methods": [-6.5, -4.1], "free_energy_of_reaction_eV": 1.79}, "900 °C": {"log10_prefactor_per_s": 11.0, "log10_rate_once_there_per_s": 3.9, "log10_rate_at_1_bar_per_s": -0.1, "its_range_over_the_methods": [-1.4, 0.0], "free_energy_of_reaction_eV": 2.55}}}}, {"cell": 3, "atoms_M_and_X": [14, 84], "chosen_for": "a low top", "outcome": "The path has one saddle. The barrier counts from another minimum of the molecule's, which lies 0.02 eV under the path's start. The products' lowest form is 0.05 eV under the path's own end.", "over_the_free_gas_and_the_bare_film_eV": {"before the top": {"r²SCAN+rVV10": -0.44, "r²SCAN": -0.21, "rev-vdW-DF2": -0.46, "PBE0-D3(BJ)": -0.48}, "top": {"r²SCAN+rVV10": 1.15, "r²SCAN": 1.43, "rev-vdW-DF2": 1.11, "PBE0-D3(BJ)": 1.12}, "products": {"r²SCAN+rVV10": 0.47, "r²SCAN": 0.75, "rev-vdW-DF2": 0.49, "PBE0-D3(BJ)": 0.37}}, "barrier_eV": {"r²SCAN+rVV10": 1.58, "r²SCAN": 1.65, "rev-vdW-DF2": 1.58, "PBE0-D3(BJ)": 1.6}, "r²SCAN+rVV10": {"zero-point_energies_to_add_eV": {"before the top": 0.04, "top": -0.02, "products": 0.13}, "top's_imaginary_wavenumber_with_the_rest_of_the_film_held_per_cm": 848, "bare_film": {"M's_neighbours_Å": "O 1.62, O 1.62, O 1.63, O 1.63", "X's_neighbours_Å": "Si 1.62, Si 1.65", "angles_at_X_from_M_degrees": [122], "distances_Å": {"M–X": 1.62}, "Bader_charges": {"M": 3.26, "X": -1.63}, "gap_at_Γ_eV": {"r²SCAN+rVV10": 6.27, "PBE0-D3(BJ)": 8.08}}, "before the top": {"distances_Å": {"M–X": 1.62, "M–Y": 4.5, "Y–H": 1.34, "X–H": 4.56}, "Bader_charges": {"M": 3.26, "X": -1.63, "Y": 0.05, "H": -0.02}, "Y's_neighbours_Å": "H 1.34, H 1.34", "gap_at_Γ_eV": {"r²SCAN+rVV10": 4.76, "PBE0-D3(BJ)": 6.43}}, "top": {"distances_Å": {"M–X": 1.81, "M–Y": 2.42, "Y–H": 1.55, "X–H": 1.29}, "Bader_charges": {"M": 3.16, "X": -1.54, "Y": -0.42, "H": 0.43}, "gap_at_Γ_eV": {"r²SCAN+rVV10": 5.77, "PBE0-D3(BJ)": 7.49}}, "products": {"distances_Å": {"M–X": 2.89, "M–Y": 2.11, "Y–H": 3.13, "X–H": 0.97}, "Bader_charges": {"M": 3.11, "X": -1.45, "Y": -0.64, "H": 0.64}, "Y's_neighbours_Å": "H 1.35, Si 2.11", "gap_at_Γ_eV": {"r²SCAN+rVV10": 5.09, "PBE0-D3(BJ)": 6.76}}, "atoms_about_M_at_the_top_Å": "Si(M) 0.00 0.00 0.00; O -0.40 1.45 0.66; O -0.76 -1.27 0.73; O -0.97 0.12 -1.37; O(X) 1.47 -0.12 1.05; H(H) 2.15 -0.52 0.03; S(Y) 1.83 -0.55 -1.49; H 1.41 -1.82 -1.50; Si 1.59 -0.43 2.67; O 0.16 -0.09 3.34; H 2.88 1.86 -0.10; H 2.57 2.31 -1.79; C 1.96 -2.22 2.90; O 2.74 0.54 3.27", "rates": {"25 °C": {"log10_prefactor_per_s": 12.2, "log10_rate_once_there_per_s": -14.6, "log10_rate_at_1_bar_per_s": -14.7, "its_range_over_the_methods": [-19.1, -14.5], "free_energy_of_reaction_eV": 1.06}, "400 °C": {"log10_prefactor_per_s": 11.5, "log10_rate_once_there_per_s": -0.4, "log10_rate_at_1_bar_per_s": -3.5, "its_range_over_the_methods": [-5.6, -3.2], "free_energy_of_reaction_eV": 1.64}, "900 °C": {"log10_prefactor_per_s": 11.3, "log10_rate_once_there_per_s": 4.5, "log10_rate_at_1_bar_per_s": 0.5, "its_range_over_the_methods": [-0.8, 0.6], "free_energy_of_reaction_eV": 2.36}}}}], "run_times": ["r²SCAN+rVV10 relaxation of the film alone, in VASP, 3 runs (125 atoms): 247 to 296 s each on 16 vCPUs (AMD EPYC, Intel Xeon).", "a search for the reaction's paths with the learned potential PET-MAD and D3(BJ), 3 runs (128 atoms): 4,960 to 6,641 s each on 8 vCPUs (Intel Xeon).", "r²SCAN+rVV10 search for the saddle and its two sides, in VASP, with the learned potential PET-MAD choosing the steps, 6 runs (128 atoms): 1,934 to 2,989 s each on 16 vCPUs (AMD EPYC, Intel Xeon).", "r²SCAN+rVV10 relaxation of the products, in VASP, with the learned potential PET-MAD choosing the steps, 6 runs (128 atoms): 210 to 470 s each on 16 vCPUs (AMD EPYC, Intel Xeon).", "single points in r²SCAN+rVV10, then rev-vdW-DF2, then r²SCAN, then PBE0-D3(BJ), in VASP, 22 runs (3 to 128 atoms): 213 to 2,124 s each on 16 vCPUs (AMD EPYC, Intel Xeon).", "r²SCAN+rVV10 vibrations of the reacting atoms, by finite differences, in VASP, 24 runs (125 to 128 atoms): 615 to 2,382 s each on 16 vCPUs (AMD EPYC, Intel Xeon).", "r²SCAN+rVV10 single points with no spin, opposed spins and as a triplet, in VASP, 12 runs (128 atoms): 442 to 1,097 s each on 16 vCPUs (AMD EPYC, Intel Xeon).", "r²SCAN+rVV10 relaxation of the film once the gas is taken out, in VASP, with the learned potential PET-MAD choosing the steps, 6 runs (125 atoms): 170 to 335 s each on 16 vCPUs (AMD EPYC).", "r²SCAN+rVV10 relaxation and vibrations of the free gas, in VASP (3 atoms): 383 s on 16 vCPUs (AMD EPYC)."]}